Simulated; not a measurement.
{"formula": "VTeI", "space_group": "P2_1/m", "property": "relaxed structure and formation energy", "method": {"name": "r²SCAN+rVV10", "program": "our DFT code", "known_error": "On layered crystals in our tests, it missed measured formation enthalpies by 0.08 eV per atom and volumes by 1.9% on average. Its competing phases and elements may have used any of our builds. Put on one zero, their energies agreed within 0.13 meV per atom in nine of ten, but about one magnetic run in fifty ended in another state."}, "notes": ["A learned potential took the relaxation's first steps, and DFT finished it. No distortion of lower symmetry was looked for, except any that an order of spins or orbitals brings, so the crystal may be unstable against one.", "The values with spin–orbit coupling rest on a further run, with no atom moved and the spins started along c. All the others leave it out. In our tests on six compounds, our DFT code and VASP differed by 0.01 eV per atom on average in the coupling's effect on the formation energy.", "The hull is built from a list of measured and predicted phases of these elements, in the same method. Most of those were relaxed by a learned potential and then loosely by DFT, which in a few left the potential's cell as it was.", "In our tests the cohesive energies of 22 transition metals missed by 0.4 eV per atom on average, and a compound carries its elements' errors in proportion.", "The formation energy is relative to bcc V, trigonal Te and solid I₂.", "Our list of phases has no other structure of this formula, so none was compared.", "Without a U, the gap in r²SCAN+rVV10 of a compound with moments on an open d shell can be several times too narrow.", "r²SCAN+rVV10 can choose the wrong magnetic order, or give one to a crystal that really has none."], "values": {"formation_energy_eV_per_atom": -0.642, "energy_above_hull_meV_per_atom": 58, "cohesive_energy_eV_per_atom": 3.61, "band_gap_eV": 0.56, "gap_is_direct": false, "least_direct_gap_eV": 0.7, "density_g_per_cm3": 5.81, "volume_Å3_per_atom": 29.1, "magnetic_order": "ferromagnetic", "kind_of_order_is_decided_in_this_method": true, "net_moment_μB_per_formula_unit": 2.0, "formation_energy_with_spin_orbit_eV_per_atom": -0.63, "band_gap_with_spin_orbit_eV": 0.46, "dimensions_of_bonding": 2, "is_polar": false, "nearest_neighbours_Å": {"V–Te": 2.63, "V–I": 2.85}, "neighbours": {"V": "3 Te (1 at 2.63 and 2 at 2.73 Å), 3 I (2 at 2.85 and 1 at 2.92 Å) and 2 V at 3.36 Å [VTe₃I₃ octahedron, angles 82 to 102°]", "Te": "3 V (1 at 2.63 and 2 at 2.73 Å)", "I": "3 V (2 at 2.85 and 1 at 2.92 Å)"}, "lowest_mixture_of_other_formulas": [{"formula": "VI2", "space_group": "P-3m1", "share_of_atoms": 0.5, "formation_energy_eV_per_atom": -0.852, "structure_is_from": "the Materials Project"}, {"formula": "VTe2", "space_group": "Pa-3", "share_of_atoms": 0.5, "formation_energy_eV_per_atom": -0.547, "structure_is_by_analogy": true}], "energy_above_that_mixture_meV_per_atom": 58}, "structure": {"cell": {"a": 6.608, "b": 3.934, "c": 6.716, "beta": 90.68}, "sites": [["V", "2e", 0.2057, 0.25, 0.4987], ["Te", "2e", 0.9129, 0.25, 0.7593], ["I", "2e", 0.5816, 0.25, 0.2745]], "relaxed_in": "r²SCAN+rVV10", "before_relaxation": {"source": "a calculated one from the Alexandria database", "space_group": "P2_1/m", "cell": {"a": 6.631, "b": 3.95, "c": 7.214, "beta": 91.02}, "sites": [["V", "2e", 0.2048, 0.25, 0.4965], ["Te", "2e", 0.9153, 0.25, 0.7432], ["I", "2e", 0.5813, 0.25, 0.2926]]}}, "notes_on_the_results": {"notes": ["Through its 3 Te and 3 I, V shares edges with 6 V.", "The strongest bonds, judged by their lengths, form layers, and the shortest contact between those is Te–Te at 3.94 Å.", "The band gap is indirect, from the zone-boundary point k = (0.5, 0, −0.5) to a point near k = (0.5, 0.41, 0). Both edges of the gap belong to the majority spin. The least direct gap within one spin lies at the zone-boundary point k = (0, 0, 0.5). Here k is in the reciprocal axes of the conventional cell."]}, "run_times": {"relaxation_and_ground_state": ["The learned potential PET-OMat, first guess at the structure, which DFT may not use (6 atoms): 9 s on 4 vCPUs (Intel Xeon).", "Our DFT code, r²SCAN+rVV10 single point, 9 runs (6 atoms): from 8 s (108 k-points, light settings) to 35 s (108 k-points, spin-polarised, light settings) on 4 vCPUs (Intel Xeon), summing to 3.2 min.", "Our DFT code, r²SCAN+rVV10 single point, 18 runs (spin-polarised): from 4 s (12 atoms, 60 k-points, light settings) to 26 s (24 atoms, 32 k-points, light settings) on 16 vCPUs, summing to 4.0 min.", "Our DFT code, r²SCAN+rVV10 relaxation, 5 runs (spin-polarised): from 7 s (6 atoms, 216 k-points, 2 steps) to 32 s (12 atoms, 112 k-points, 4 steps) on 16 vCPUs, summing to 82 s.", "Our DFT code, r²SCAN+rVV10 single point with band energies, 2 runs (6 atoms, 224 k-points, spin-polarised): 14 s (bands at 190 k-points) and 23 s (bands at 20 k-points) on 16 vCPUs (Intel Xeon).", "Our DFT code, r²SCAN+rVV10 single point with band energies (6 atoms, 72 k-points, bands at 20 k-points, spin-polarised): 26 s on 4 vCPUs (Intel Xeon).", "Our DFT code, r²SCAN+rVV10+SOC single point with band energies (6 atoms, 72 k-points, bands at 20 k-points): 14 s on 16 vCPUs (Intel Xeon).", "Together these used 1.9 vCPU-hours."]}}